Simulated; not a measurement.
{"formula": "V(SO4)2", "space_group": "C2/m", "property": "refractive index and optical absorption", "method": {"name": "r²SCAN+U+rVV10 by independent particles, moved to HSE06's gap, without excitons, local fields, phonons or spin–orbit coupling", "program": "dft", "known_error": "We have no test on magnets, and in our tests on 54 other crystals with direct gaps over 1.2 eV, it missed the refractive index measured below the gap by 3% on average."}, "notes": ["In a magnet one shift for all transitions is crude, and those within an ion's own shell, which colour many such crystals, are missing. Local fields would lower the index and the absorption most for light polarised perpendicular to its chains.", "The onsets share the error of HSE06's gap. In our tests on seven magnetic oxides of Ti or V, HSE06's gap was 0.9 to 2.2 eV wider than the measured one.", "The remaining notes are on the crystal's structure and ground state.", "r²SCAN+U+rVV10 can choose the wrong magnetic order, or give one to a crystal that really has none.", "A U can give moments to a compound with one d electron that really has none, as it does the metal SrVO₃, and VO₂, whose ions really pair."], "caution": "The crystal's structure or ground state is in some doubt; see the notes after the results.", "structure": {"cell": {"a": 9.191, "b": 6.614, "c": 4.558, "beta": 99.3}, "sites": [["V", "2a", 0, 0, 0], ["S", "4i", 0.1989, 0, 0.6601], ["O", "4i", 0.1552, 0, 0.3265], ["O", "4i", 0.3542, 0, 0.7375], ["O", "8j", 0.1191, 0.1747, 0.7811]], "relaxed_in": "r²SCAN+U+rVV10 (U = 1 eV on V)", "starting_structure": "a calculated one from the Alexandria database"}, "values": {"refractive_index_at_long_wavelengths": 1.89, "electronic_permittivity": 3.57, "refractive_index_at_589_nm": 1.97, "refractive_index_at_589_nm_by_polarisation": {"along b": 1.68, "at 21° from a": 2.05, "at 12° from c": 2.16}, "birefringence_at_long_wavelengths": 0.382, "birefringence_at_589_nm": 0.472, "abbe_number": 12, "onset_of_direct_absorption_at_1_per_μm_eV": 3.22, "onset_above_band_gap_eV": 0.18, "onset_of_direct_absorption_at_10_per_μm_eV": 3.55, "direct_absorption_at_589_nm_per_μm": 0, "efficiency_of_an_ideal_solar_cell_0.5_μm_thick_by_direct_absorption_percent": 3.0}, "ground_state": {"method": "r²SCAN+U+rVV10", "program": "dft", "energy_above_hull_meV_per_atom": 70, "magnetic_order": "ferromagnetic", "kind_of_order_is_decided_in_this_method": false}, "notes_on_the_results": {"notes": ["Every transition is moved up by 1.41 eV, which makes the least direct gap 3.06 eV, as in HSE06. The band gap in HSE06 is 3.04 eV, and without phonons nothing is absorbed between the two.", "The transition across r²SCAN+U+rVV10's least direct gap, at Γ, is forbidden or nearly so: its Kane energy 2|p|²/m is under 0.01 eV. No transition at that point up to 3.0 eV higher has a mean Kane energy of 1 eV.", "Some polarisation reaches 1 per μm at 3.09 eV, and at 3.38 eV all of them do, a spread of 0.29 eV. The first polarisation lies at 23° from c and the last along b, 90° apart.", "Up to 10 eV, the mean ε₂, smoothed by 0.1 eV, has 6 peaks, of which the lowest in energy and the most prominent are 3.3 at 3.8 eV, 3.0 at 4.7 eV, 3.7 at 7.0 eV and 1.5 at 8.2 eV.", "Sunlight (AM1.5G) offers 1.7 mA/cm² above the band gap of 3.04 eV, of which a film 500 nm thick on a mirror, with no reflection at its front, absorbs 1.2. With only the radiative loss of a perfect absorber with that gap, a film's efficiency would be 3.0%.", "The remaining notes are on the crystal's structure and ground state.", "The crystal lies 70 meV per atom above another structure of this formula, one from the Materials Project in space group Pbca.", "The magnetic order is undecided, since the lowest states are too close to rank with confidence.", "The gap depends on the order: in r²SCAN+U+rVV10 and on the same k-points, another state, with opposed spins and no net moment, has a gap that is 0.22 eV wider."]}, "run_times": {"this_property": ["HSE06 single point with band energies (11 atoms, 60 k-points, bands at 5 k-points, spin-polarised): 31 s on 16 vCPUs (AMD EPYC).", "r²SCAN+U+rVV10 single point with independent-particle optics (11 atoms, 288 k-points, 74 bands, k·p interpolation between the k-points, spin-polarised): 28 s on 16 vCPUs (AMD EPYC).", "r²SCAN+U+rVV10 single point with independent-particle optics (11 atoms, 288 k-points, 1 k-point for the optics, 21 empty bands, spin-polarised): 34 s on 16 vCPUs (AMD EPYC).", "Together these used 25 vCPU-minutes."]}}